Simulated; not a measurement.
{"formula": "RbNpSe2", "space_group": "R-3m", "property": "band gap", "method": {"name": "HSE06, without phonons or spin–orbit coupling", "program": "dft", "known_error": "We have no test on such magnets, and in our tests on four magnetic dioxides of actinides HSE06 missed the measured gap by 0.3 eV on average."}, "notes": ["The least direct gap is taken within one spin.", "HSE06 with spin–orbit coupling isn't set up here for magnets.", "Spin–orbit coupling, which is left out, splits a partly filled f shell, and may change this gap markedly.", "Coordinates of k are in the reciprocal axes of the conventional cell.", "The remaining notes are on the crystal's structure and ground state.", "A partly filled 5f shell has several states in r²SCAN, and a calculation can end in one that is up to 0.1 eV per atom above the lowest, with another gap and another ranking of the magnetic orders.", "The ground state's moments on neptunium are the spins alone, without the orbital moments that spin–orbit coupling brings. The real moments on neptunium, and their order, may be quite different, or they may vanish.", "r²SCAN puts the filled 5f levels of neptunium too high and the empty ones too low, so the real gap may be much wider than r²SCAN's.", "The ground state's two gaps alone don't show whether spin–orbit coupling has inverted the bands.", "r²SCAN+rVV10 can choose the wrong magnetic order, or give one to a crystal that really has none."], "caution": "Some of these results are doubtful; see the notes after them.", "values": {"band_gap_eV": 1.38, "gap_type": "indirect", "valence_top_at": "Γ", "conduction_bottom_at": "zone-boundary point k = (0, 0.5, 1)", "least_direct_gap_eV": 1.67, "least_direct_gap_at": "zone-boundary point k = (0, 0.5, 1)", "band_gap_with_spin_orbit_eV": null}, "structure": {"cell": {"a": 4.328, "c": 23.714}, "sites": [["Rb", "3a", 0, 0, 0], ["Np", "3b", 0, 0, 0.5], ["Se", "6c", 0, 0, 0.234]], "relaxed_in": "r²SCAN+rVV10", "starting_structure": "a calculated one from the Alexandria database"}, "ground_state": {"method": "r²SCAN+rVV10", "program": "dft", "energy_above_hull_meV_per_atom": 0, "band_gap_eV": 0.66, "band_gap_with_spin_orbit_eV": 0.36, "magnetic_order": "ferromagnetic", "kind_of_order_is_decided_in_this_method": false}, "notes_on_the_results": {"notes": ["Both edges belong to the majority spin.", "HSE06's state is the lower of two that were found with the d or f orbitals filled differently, by 23 meV per atom.", "The remaining notes are on the crystal's structure and ground state.", "The magnetic order is undecided, since the lowest states are too close to rank with confidence.", "A distortion to a lower symmetry strains the crystal by up to 0.2%, which is averaged out in the structure that is given."]}, "run_times": {"this_property": ["HSE06 single point with band energies, 2 runs (4 atoms, 64 k-points, bands at 6 k-points, spin-polarised): 77 s to 2.4 min each on 16 vCPUs (AMD EPYC).", "PBEsol+U single point, 3 runs (4 atoms, 24 k-points, spin-polarised): 7 to 48 s each on 4 vCPUs (Intel Xeon), summing to 72 s.", "PBEsol+U search for the lowest filling of the orbitals (4 atoms, 24 k-points, spin-polarised, light settings): 2.0 min on 4 vCPUs (Intel Xeon).", "Together these used 72 vCPU-minutes."]}}